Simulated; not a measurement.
{"formula": "HgCd4O5", "space_group": "C2/m", "property": "dielectric response", "method": {"name": "r²SCAN perturbation theory, at 0 K", "program": "dft", "known_error": "In our tests against measurements, in r²SCAN, electronic permittivities were typically 5% off (81 crystals)."}, "notes": ["HSE06, or a U, can also open a gap in a crystal that is really a metal, and an insulator's response then doesn't apply to it.", "The remaining notes are on the crystal's structure and ground state.", "The ground state's two gaps alone don't show whether spin–orbit coupling has inverted the bands."], "caution": "The crystal's structure or ground state is in some doubt; see the notes after the results.", "structure": {"cell": {"a": 11.124, "b": 3.349, "c": 8.218, "beta": 119.73}, "sites": [["Hg", "2a", 0, 0, 0], ["Cd", "4i", 0.2022, 0, 0.7983], ["Cd", "4i", 0.4023, 0, 0.6011], ["O", "2c", 0, 0, 0.5], ["O", "4i", 0.2018, 0, 0.3059], ["O", "4i", 0.3947, 0, 0.1059]], "relaxed_in": "r²SCAN", "starting_structure": "a calculated one from the Alexandria database"}, "values": {"static_permittivity": null, "electronic_permittivity": null, "ionic_permittivity": null, "refractive_index": null, "principal_refractive_indices": null, "birefringence": null, "reflectance_below_the_gap": null, "electronic_polarisability_Å3_per_formula_unit": null, "static_permittivity_tensor": null, "electronic_permittivity_tensor": null, "born_charges_e": null, "infrared_active_frequencies_cm-1": null, "permittivity_that_each_adds": null, "other_optical_frequencies_cm-1": null, "highest_polar_longitudinal_frequency_cm-1": null}, "ground_state": {"method": "r²SCAN", "program": "dft", "energy_above_hull_meV_per_atom": 47, "magnetic_order": "none"}, "notes_on_the_results": {"notes": ["No permittivity is given. In r²SCAN the crystal has no gap, so it screens a steady field completely.", "The crystal has no gap in r²SCAN, and a separate run found one of 0.28 eV in HSE06. Band gap in HSE06, with spin–orbit coupling: 0.25 eV, against 0.28 eV without it. With it the least direct gap is 0.59 eV.", "The remaining notes are on the crystal's structure and ground state.", "The ground state's bands, in r²SCAN, touch or overlap only slightly, and that functional can close a real gap."]}}